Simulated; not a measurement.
{"formula": "Pb2ScSbO6", "space_group": "C2/c", "property": "band gap", "method": {"name": "HSE06, without phonons or spin–orbit coupling, but for the values that name the coupling", "program": "dft", "known_error": "In our tests on 56 compounds of Tl, Pb or Bi, HSE06 without spin–orbit coupling missed the measured gap by 0.5 eV on average, and was usually too wide."}, "notes": ["The change that spin–orbit coupling makes to the gap is from HSE06 made self-consistent with it.", "In our tests on 16 gaps under 4 eV, HSE06 with the coupling was 0.2 eV narrower than measured on average, and it can be 1 eV narrower in an ionic crystal.", "Coordinates of k are in the reciprocal axes of the conventional cell."], "values": {"band_gap_eV": 3.88, "gap_type": "direct", "valence_top_at": "zone-boundary point k = (1, 0, 0)", "conduction_bottom_at": "zone-boundary point k = (1, 0, 0)", "least_direct_gap_eV": 3.88, "band_gap_with_spin_orbit_eV": 3.56, "least_direct_gap_with_spin_orbit_eV": 3.56}, "structure": {"cell": {"a": 9.922, "b": 5.738, "c": 9.927, "beta": 109.05}, "sites": [["Pb", "8f", 0.129, 0.2243, 0.6287], ["Sc", "4e", 0, 0.2536, 0.25], ["Sb", "4c", 0.25, 0.25, 0], ["O", "8f", 0.1036, 0.2225, 0.0964], ["O", "8f", 0.141, 0.0194, 0.8575], ["O", "8f", 0.1451, 0.4932, 0.3731]], "relaxed_in": "r²SCAN", "starting_structure": "a calculated one from the Open Quantum Materials Database"}, "ground_state": {"method": "r²SCAN", "program": "dft", "energy_above_hull_meV_per_atom": 22, "band_gap_eV": 3.24, "band_gap_with_spin_orbit_eV": 2.93, "magnetic_order": "none"}, "notes_on_the_results": {"notes": ["The valence bands are as high at the zone-boundary point k = (0.5, 0.5, −0.5), to within 0.01 eV."]}, "run_times": {"this_property": ["HSE06 single point with band energies, 2 runs (20 atoms): 26 s (24 k-points, bands at 3 k-points) and 34 s (15 k-points, bands at 2 k-points) on 16 vCPUs (Intel Xeon).", "HSE06+SOC single point with band energies (20 atoms, 15 k-points, bands at 2 k-points): 57 s on 32 vCPUs (Intel Xeon).", "Together these used 46 vCPU-minutes."]}}